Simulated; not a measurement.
{"formula": "CaAl2O4", "space_group": "P2_1", "property": "elastic stiffness", "method": {"name": "r²SCAN, from the stresses under strains of about 1% with the atoms relaxed, at 0 K", "program": "dft", "known_error": "In our tests of r²SCAN on semiconductors and insulators without moments, the bulk modulus was typically 6% from the measured one (167 crystals), and the shear modulus 4%, mostly too high (57)."}, "notes": ["The constants are the independent ones, in Voigt's notation, with x along a and y in the plane of a and b.", "The first three moduli are a polycrystal's, as Hill's means of Reuss's and Voigt's bounds, and they give the sound speeds and the Debye temperature. The hydrostatic bulk modulus is a single crystal's, in the limit of zero pressure. The minimum conductivity is Cahill's estimate of what vibrations alone would carry in the same solid fully disordered, at high temperature, and isn't the crystal's.", "An elastically stable crystal can still have unstable vibrations.", "The remaining notes are on the crystal's structure and ground state.", "The gap in r²SCAN is typically 20 to 30% too narrow, by our tests."], "caution": "The crystal's structure or ground state is in some doubt; see the notes after the results.", "values": {"bulk_modulus_GPa": 86.0, "shear_modulus_GPa": 50.1, "young_modulus_GPa": 126, "poisson_ratio": 0.26, "elastically_stable": true, "elastic_constants_GPa": {"C11": 181, "C12": 72.8, "C13": 60.9, "C22": 152, "C23": 34.4, "C33": 128, "C44": 49.8, "C55": 62.4, "C66": 45.4, "C15": 12.8, "C25": -2.3, "C35": 5.9, "C46": 3.6}, "density_g_per_cm3": 2.94, "hydrostatic_bulk_modulus_GPa": 83.4, "bulk_modulus_bounds_GPa": [83.4, 88.6], "shear_modulus_bounds_GPa": [49.2, 51.1], "universal_anisotropy_index": 0.26, "bulk_over_shear_modulus": 1.72, "young_moduli_along_x_y_z_GPa": [127, 121, 107], "linear_compressibilities_along_x_y_z_per_TPa": [1.9, 4.34, 5.76], "longitudinal_sound_speed_km_per_s": 7.21, "transverse_sound_speed_km_per_s": 4.13, "mean_sound_speed_km_per_s": 4.59, "debye_temperature_K": 585, "minimum_lattice_thermal_conductivity_W_per_m_K": 1.6}, "measured": ["Measured on CaAl2O4 (monoclinic, P21/c): density 2.98 g/cm³ (298 K).", "Measured on CaAl2O4 (P21/c): density 2.98 g/cm³."], "structure": {"cell": {"a": 5.072, "b": 8.63, "c": 8.19, "beta": 94.89}, "sites": [["Ca", "2a", 0.2027, 0, 0.0306], ["Ca", "2a", 0.2625, 0.0062, 0.4693], ["Al", "2a", 0.1997, 0.6792, 0.3208], ["Al", "2a", 0.2105, 0.683, 0.7125], ["Al", "2a", 0.2857, 0.343, 0.8149], ["Al", "2a", 0.2817, 0.3528, 0.2034], ["O", "2a", 0.0591, 0.8145, 0.8369], ["O", "2a", 0.08, 0.4966, 0.7399], ["O", "2a", 0.0911, 0.1743, 0.8142], ["O", "2a", 0.0943, 0.7347, 0.5117], ["O", "2a", 0.3624, 0.5008, 0.3451], ["O", "2a", 0.3806, 0.4105, 0.0135], ["O", "2a", 0.4155, 0.8289, 0.2747], ["O", "2a", 0.4406, 0.1765, 0.2632]], "relaxed_in": "r²SCAN", "starting_structure": "a guess, made by putting other elements into another crystal's structure, and relaxing or resizing it with learned potentials"}, "ground_state": {"method": "r²SCAN", "program": "dft", "energy_above_hull_meV_per_atom": 15, "magnetic_order": "none"}, "notes_on_the_results": {"notes": ["The remaining notes are on the crystal's structure and ground state.", "The crystal lies 15 meV per atom above another structure of this formula, one from the Materials Project in space group P2_1/m."]}, "run_times": {"this_property": ["r²SCAN relaxation in a fixed cell for the elastic constants, 9 runs (28 atoms, 60 k-points): from 14 s (1 step) to 41 s (5 steps) on 16 vCPUs (AMD EPYC), summing to 4.5 min."]}}